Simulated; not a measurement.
{"property": "capture of carriers at a defect's level", "host": "crystalline InGaZnO₄, with Ga and Zn ordered in rows", "formula": "InGaZnO4", "space_group": "P2/m", "defect": "Li on a site of Zn next to Sn on a site of Ga", "symbol": "Li_Zn–Sn_Ga", "level": "(+1/0)", "series": ["Capture at the levels of Li_Zn–Sn_Ga in crystalline InGaZnO₄, with Ga and Zn ordered in rows", "Capture at the (+1/0) level of Li_Zn in crystalline InGaZnO₄, with Ga and Zn ordered in rows, alone and with a neighbouring defect", "Capture at the (+1/0) level of Sn_Ga in crystalline InGaZnO₄, with Ga and Zn ordered in rows, alone and with a neighbouring defect"], "method": "Every value is calculated by DFT, and not measured, in our plane-wave PAW DFT code. Each is under its method's name: the screened hybrid HSE06; DD-r²SCAN, which is r²SCAN with a share of 1/ε∞ = 0.247 of unscreened exact exchange; the middle-range hybrid HISS; or plain r²SCAN, whose gap is too narrow. The cell has 168 sites, on r²SCAN's lattice, with one mean-value k-point and smooth cutoffs centred on 510 eV (HSE06 and HISS) and 540 eV (DD-r²SCAN and r²SCAN). Each charge's start came from a search of many sites, shapes and spins in r²SCAN and HSE06, on an earlier build. HSE06 relaxed those starts. To find two states that a downhill path joins, one charge's structure is then given the other charge and relaxed. Each method relaxed both states at those spins, and followed each along the line through the minima, with closed shells kept unpolarised. Lower electronic states were searched for at both minima's structures, and not at the other points. The points take a looser SCF tolerance than the default, which moved a test's energy by under 0.2 meV. Where the carrier leaves its orbital on the defect, the difference of the two curves is extended as a straight line. Levels have Kumagai and Oba's correction (Phys. Rev. B 89, 195205), and count from that method's own band edges. The ions beyond the cell are added, as a second vibration that a point charge displaces, to the relaxation energies, Huang–Rhys factors, light, barriers and cross-sections. Cross-sections follow Alkauskas, Yan and Van de Walle (Phys. Rev. B 90, 075202), on each method's anharmonic curves. All take HSE06's electron–phonon coupling with the bands within 26 meV of the edge, uncorrected for the cell's charge, and a point charge's Sommerfeld factor at HSE06's harmonic mean mass. That analysis is by our own code. There is no spin–orbit coupling, dispersion term, vibrational entropy or narrowing of the gap by vibrations.", "lab_check": {"result": "This kind missed most of the marks that were set before it was compared with measurements. Only its levels passed. The figures are HSE06's, mostly for Si, Ge and GaN, and no gate oxide or silicon nitride was checked.", "levels": "Passed in HSE06 and DD-r²SCAN, and missed in the other two. 55 of 57 were found, and missed by 0.13 eV on average (10% of the gap), and by up to 0.67. DD-r²SCAN's missed by 0.13, HISS's by 0.18 and r²SCAN's by 0.28. Differences within a host missed by 0.14 eV, which is 90% of their mean size, though those over 0.2 eV had the right sign in 93% of pairs. The only three in oxides (Ga₂O₃ and ZnO) were all about 0.4 eV too shallow (34 to 71% of their depth). HSE06's gaps of GaN and AlN are 8% too narrow, and the other hybrids' 5 to 16% too wide. Oxides' gaps may be further off.", "relaxation_energies": "Missed. 20 were too large by 0.17 eV on average (53% of the measured mean), as an offset and not a factor, and the other hybrids' were larger still. In GaN about 0.07 eV of that comes from how the measured ones are defined. Changes within a host were good to 28%, and those over 0.1 eV had the right sign in 96% of pairs. Ten phonon energies were 37% too low, largely as they leave out the ions beyond the cell.", "light": "Missed. All 16 energies were too low, by 0.45 eV on average (17%; DD-r²SCAN's missed by 12% and HISS's by 11%) and by up to 1.3 in ZnO, though changes over 0.2 eV within a host all had the right sign. Ten widths in GaN were within 11% on average, but their order was unreliable.", "cross_sections": "Missed badly. 30 of 44 got a value. The 16 that release under three times their relaxation energy were off by a median factor of 10, and by up to 10⁵. The other 14 were off by a median factor of about 6,000, and by up to 10¹⁰ or more, nearly all too low, as were all 7 at attractive centres.", "barriers": "Missed. The cross-sections' own had a value for only 11, which missed by 0.02 eV on average, or as much as their size. Of the 16 classical barriers on the curves, 8 were under 0.1 eV, and the rest were 0.12 to 2.3 eV. So a high barrier or a small cross-section here doesn't show that the real capture is slow."}, "known_error": "A random sample, of 69 levels of 25 defects, was repeated in HSE06 in a cell about twice as large, at one k-point. In gaps over 2 eV the levels moved by 0.3% of the gap on average, the relaxation energies by 1.5% of their mean and the barriers by 5% of theirs. In narrower gaps those were 1.3%, 7% and 27%, the last mostly in a few cases. Cross-sections typically moved under twofold, but at worst by over 10⁵ (in Ge). By the later, fuller set of those repeats, about one in nine distances between the minima, and one in seven Huang–Rhys factors, moved by 10% or more. Searching 26 crossings in all coordinates changed their barriers by about 20% of their mean, and lowered 5 by over 0.1 eV. In a small cell, VASP's HSE06 repeated 172 sums of the two relaxation energies to 0.3% of their mean in the wider gaps, and to 0.5% in the narrower. In one more it ended in another electronic state, and was 55% higher. A barrier that rests on an extended curve is rough. Searching 61 defects again, with three times the random moves, found a lower state at 7 of their 183 stable charges (4%).", "definitions": "Q is the mass-weighted distance along the straight line from the higher charge's minimum (x = 0) to the lower's (x = 1). A charge's relaxation energy is its energy at the other's structure above its own minimum. Its phonon energy is from the cell's curvature along Q about that minimum, and its Huang–Rhys factor counts the phonons in its relaxation. A barrier on the curves is the least classical energy at which the two states meet, with the carrier at its band's edge. Tunnelling or a crossing off the line can make a real activation energy far lower, and a repulsive centre's field adds to it. Marcus's is (released − λ)²/4λ, for the mean relaxation energy λ, where the two are within twofold. A capture is inverted if it releases more than the final charge's relaxation energy. Light's energies are vertical ones, between the level and that band's edge. They're given where they lie in the gap and both charges keep the carrier on the defect, and don't show that it glows. A width is at half height, for a Gaussian. It takes one vibration along the line for all those in the cell, and so is narrower than they would give wherever soft and stiff ones both take part. A cross-section is for direct capture by many phonons alone, into one final structure, and is the coefficient over √(3kT/m), with the density-of-states mass. It leaves out capture through excited or hydrogen-like states, other vibrations, Auger capture and light, so a real one can be far larger. The carrier is taken to be in its band, though many oxides trap holes by themselves. A host's atom between the sites, with an empty site beside it, has sometimes just swung aside by about 1 Å, with its bonds whole. A small v is a vacancy.", "notes_with_values_in_HSE06_unless_they_name_another_method": ["Some of these results are doubtful; see the notes after them."], "band_gap_eV": {"HSE06": 3.02, "DD-r²SCAN": 4.08, "HISS": 4.04, "r²SCAN": 1.79}, "level_above_valence_band_eV": {"HSE06": 0.22, "DD-r²SCAN": 0.86, "HISS": 0.73}, "distance_between_the_minima_u½Å": {"HSE06": 2.85, "DD-r²SCAN": 3.08, "HISS": 3.09}, "longest_move_of_an_atom_Å": {"HSE06": 0.17, "DD-r²SCAN": 0.18, "HISS": 0.18}, "part_of_each_relaxation_energy_from_ions_beyond_the_cell_eV": 0.26, "states": [{"charge": 1, "net_spin_μB": 1, "structure_in_HSE06": "One Li lies on a 5-fold site of Zn, with 5 O at 1.91 to 2.41 Å. One Sn lies on a 5-fold site of Ga, with 5 O at 1.96 to 2.08 Å. Those two atoms are 3.18 Å apart.", "relaxation_is_a_rough_one_from_an_extended_curve_in": "HSE06, DD-r²SCAN and HISS", "relaxation_energy_eV": {"HSE06": 0.91, "DD-r²SCAN": 1.07, "HISS": 1.21}, "phonon_energy_meV": {"HSE06": 27, "DD-r²SCAN": 29, "HISS": 30}, "Huang_Rhys_factor": {"HSE06": 28.0, "DD-r²SCAN": 32.0, "HISS": 35.0}}, {"charge": 0, "net_spin_μB": 0, "structure_in_HSE06": "One Li lies on a 5-fold site of Zn, with 5 O at 1.92 to 2.48 Å. One Sn lies on a 5-fold site of Ga, with 5 O at 1.96 to 2.07 Å. Those two atoms are 3.23 Å apart.", "relaxation_energy_eV": {"HSE06": 1.2, "DD-r²SCAN": 1.36, "HISS": 1.44}, "phonon_energy_meV": {"HSE06": 32, "DD-r²SCAN": 33, "HISS": 33}, "Huang_Rhys_factor": {"HSE06": 33.0, "DD-r²SCAN": 37.0, "HISS": 39.0}}], "electron_capture": {"reaction": "Li_Zn–Sn_Ga(+1) + e⁻ → Li_Zn–Sn_Ga(0)", "centre": "attractive", "energy_released_eV": {"HSE06": 2.8, "DD-r²SCAN": 3.23, "HISS": 3.31}, "Marcus's_barrier_eV": {"HSE06": 0.72, "DD-r²SCAN": 0.83, "HISS": 0.74}, "emitted_light_eV": {"HSE06": 1.6, "DD-r²SCAN": 1.87, "HISS": 1.87}, "its_width_at_0_K_eV": {"HSE06": 0.52, "DD-r²SCAN": 0.54, "HISS": 0.55}, "doubts_on_the_cross_section": "The coupling along the line is very weak, as it is where symmetry forbids it, so other vibrations, or a band just past the edge, may carry the capture. An attractive centre often captures much faster through its hydrogen-like states.", "direct_multiphonon_cross_section_at_300_K_cm²": {"HSE06": 1.9e-22, "DD-r²SCAN": 3.9e-24, "HISS": 6.6e-24}, "its_range_among_the_hybrids_in_decades": 1.7, "in_HSE06": {"coupling_eV_per_u½Å": 0.0024, "coupling_taken_at": "Li_Zn–Sn_Ga(+1)", "Sommerfeld_factor_at_300_K": 6.9, "coefficient_at_300_K_cm³_per_s": 4.5e-15, "cross_section_cm²": {"150 K": 7.4e-24, "450 K": 2.4e-21}, "its_activation_energy_near_300_K_eV": 0.16}}, "hole_capture": {"reaction": "Li_Zn–Sn_Ga(0) + h⁺ → Li_Zn–Sn_Ga(+1)", "centre": "neutral", "energy_released_eV": {"HSE06": 0.22, "DD-r²SCAN": 0.86, "HISS": 0.73}, "barrier_rests_on_an_extended_curve_in": "HSE06, DD-r²SCAN and HISS", "barrier_on_the_curves_eV": {"DD-r²SCAN": 0.01, "HISS": 0.06}, "Marcus's_barrier_eV": {"HSE06": 0.17, "DD-r²SCAN": 0.03, "HISS": 0.07}, "absorbed_light_that_frees_the_carrier_eV": {"HSE06": 1.42, "DD-r²SCAN": 2.21, "HISS": 2.17}, "direct_multiphonon_cross_section_at_300_K_cm²": {"HSE06": 4.1e-17, "DD-r²SCAN": 8.9e-15, "HISS": 1.6e-15}, "its_range_among_the_hybrids_in_decades": 2.3, "in_HSE06": {"coupling_eV_per_u½Å": 0.02, "coupling_taken_at": "Li_Zn–Sn_Ga(+1)", "Sommerfeld_factor_at_300_K": 1.0, "coefficient_at_300_K_cm³_per_s": 3.3e-10, "cross_section_cm²": {"150 K": 3.3e-18, "450 K": 1.3e-16}, "its_activation_energy_near_300_K_eV": 0.08}}, "agreement_between_methods": {"the_level_lies": {"in the gap's lower half": "HSE06, DD-r²SCAN and HISS"}, "the_lower_barrier_on_the_curves_is": {"the hole's": "HSE06, DD-r²SCAN and HISS"}, "the_electron's_capture_is": {"inverted": "HSE06, DD-r²SCAN and HISS"}, "the_hole's_capture_is": {"not inverted": "HSE06, DD-r²SCAN and HISS"}, "range_of_λ_among_the_hybrids_as_percent_of_its_mean": 22}, "atoms_in_HSE06": {"orbital_that_takes_the_carrier": "By Löwdin's projections at x = 0.5 and one k-point, which can make like atoms differ, it has 60% on O8 (mostly p), 5% on O11 (mostly p) and 5% on O1 (mostly p), and 5% on the half of the atoms that is furthest from the defect.", "bonds_and_near_distances_that_change_most_Å_from_+1_to_0": ["Zn1–O8 2.569 → 2.267", "O8–Li1 2.141 → 2.016", "Ga1–O8 1.978 → 1.867", "Ga2–O8 1.972 → 1.864", "Zn1–O10 1.922 → 2.023", "Ga2–O9 2.116 → 2.200"], "columns": "atom | place at x = 0, in Å from the defect's middle | move to x = 1, in Å | moments at x = 0 and 1, in μB | Bader charges likewise", "nearest_atoms": ["Li1 | 0.04 -0.95 -1.28 | -0.11 -0.08 -0.01 | 0.00 0.00 | 0.90 0.90", "Sn1 | -0.04 0.95 1.28 | 0.00 0.00 0.00 | 0.00 0.00 | 2.52 2.52", "O1 | -0.13 -0.99 -3.18 | 0.03 0.01 -0.02 | 0.03 0.00 | -1.32 -1.33", "O2 | 1.65 -1.89 -0.78 | -0.01 0.00 0.00 | 0.00 0.00 | -1.37 -1.37", "O3 | 1.65 1.93 1.10 | 0.01 0.00 -0.01 | 0.00 0.00 | -1.32 -1.32", "O4 | -0.05 -1.03 1.13 | 0.04 0.01 0.07 | 0.01 0.00 | -1.32 -1.33", "O5 | -1.74 1.97 1.13 | 0.00 0.00 0.01 | 0.00 0.00 | -1.33 -1.33", "O6 | 0.01 1.02 -0.80 | -0.01 0.00 0.01 | 0.00 0.00 | -1.36 -1.35", "O7 | -0.06 0.94 3.30 | 0.00 0.02 0.00 | 0.00 0.00 | -1.32 -1.33", "O8 | -1.83 -1.98 -1.05 | 0.01 0.01 0.14 | 0.77 0.00 | -0.85 -1.37", "Zn1 | -1.74 -1.96 1.51 | -0.01 0.00 -0.17 | 0.01 0.00 | 1.34 1.36", "Ga1 | -1.75 -3.95 -1.17 | -0.01 0.13 0.02 | 0.00 0.00 | 1.99 1.99", "Ga2 | -3.49 -0.93 -1.18 | 0.11 -0.07 0.02 | 0.00 0.00 | 1.99 1.98", "O9 | -3.37 -1.03 0.93 | -0.07 0.04 0.11 | 0.04 0.00 | -1.31 -1.34", "O10 | -1.70 -1.90 3.44 | 0.00 0.00 -0.07 | 0.00 0.00 | -1.31 -1.31", "O11 | -1.79 -3.82 0.93 | 0.01 -0.08 0.10 | 0.04 0.00 | -1.31 -1.34"]}, "curves_in_HSE06": {"columns": "x | Q in u½Å | the cell's energy in eV above its own minimum, of Li_Zn–Sn_Ga(+1) | of Li_Zn–Sn_Ga(0). Brackets mark a point that the curve leaves out, as one charge's electrons are changing their state there or before it, and a dash one that wasn't obtained.", "points": ["-1.81 | -5.18 | 2.600 | 6.434", "-1.34 | -3.83 | 1.402 | 4.647", "-0.89 | -2.54 | 0.609 | 3.144", "-0.47 | -1.33 | 0.162 | 1.950", "0.00 | 0.00 | 0.000 | 0.939", "0.25 | 0.71 | 0.041 | 0.538", "0.50 | 1.43 | 0.152 | 0.244", "0.75 | 2.14 | (0.287) | 0.062", "1.00 | 2.85 | (0.347) | 0.000", "1.38 | 3.93 | (0.498) | 0.150", "1.75 | 4.99 | (0.945) | 0.616", "2.11 | 6.02 | (1.724) | 1.421", "2.47 | 7.05 | – | 2.630"]}, "host_crystal": {"primitive_cell_Å": ["6.6346 0.0248 0.0275", "-1.6479 2.8543 0.0000", "1.6985 0.9806 8.6074"], "supercell_matrix": [[-2, -3, 1], [0, 3, -1], [-1, -3, -1]], "nearest_image_Å": 13.2, "means_over_directions_in_r²SCAN": {"optical_permittivity": 4.05, "static_permittivity": 11.9, "mean_longitudinal_optical_phonon_meV": 70}, "masses_of_one_band_and_valley_in_HSE06": {"electron": {"density_of_states": 0.25, "harmonic_mean": 0.25}, "hole": {"density_of_states": 2.1, "harmonic_mean": 1.7}}}, "notes_on_the_results": {"notes_with_values_in_HSE06_unless_they_name_another_method": ["In HSE06 the carrier changes its orbital on the defect between the minima. The curves keep to one orbital, so barriers beyond that change are less sure.", "In r²SCAN a carrier spread over the cell on relaxing, so there are no values."]}, "run_times": ["HSE06 relaxation and search for lower electronic states in our DFT code, 3 runs (168 atoms): 27 to 35 s each on one H100.", "HSE06 in our DFT code: both charges' relaxations, the points of both curves, and the searches for lower electronic states (168 atoms): 287 s on one H100.", "HSE06 relaxation of the perfect supercell, and band edges in the primitive cell, in our DFT code (168 atoms): 20 s on one H200.", "HSE06 electron–phonon couplings with the band edges in our DFT code (168 atoms): 134 s on one H100.", "DD-r²SCAN in our DFT code: both charges' relaxations, the points of both curves, and the searches for lower electronic states (168 atoms): 321 s on one H100.", "DD-r²SCAN relaxation of the perfect supercell, and band edges in the primitive cell, in our DFT code (168 atoms): 27 s on one H200.", "HISS in our DFT code: both charges' relaxations, the points of both curves, and the searches for lower electronic states (168 atoms): 346 s on one H100.", "HISS relaxation of the perfect supercell, and band edges in the primitive cell, in our DFT code (168 atoms): 41 s on one H200.", "r²SCAN in our DFT code: both charges' relaxations, the points of both curves, and the searches for lower electronic states (168 atoms): 860 s on 32 vCPUs (Intel Xeon 6975P-C).", "r²SCAN relaxation of the perfect supercell, and band edges in the primitive cell, in our DFT code (168 atoms): 18 s on 32 vCPUs (AMD EPYC)."]}